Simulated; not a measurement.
{"formula": "Li4SnSiO6", "space_group": "C2", "property": "Bader charges", "method": {"name": "r²SCAN, with Bader's analysis of the density", "program": "our DFT code", "known_error": "In our tests on over 100 crystals, our DFT code's and VASP's mean charges of an element differed by 0.01 e in the median, and by about 0.3 e at most, in perchlorates, where our DFT code's match a calculation with all the electrons."}, "notes": ["A Bader charge is not an oxidation state: in a salt it's usually smaller, and in an alloy it also counts how the atoms share the space.", "Our own script averages the atoms' charges, and gives any maximum of the density on a bond between two like atoms of a non-metal or metalloid to those atoms.", "The values leave out spin–orbit coupling.", "The remaining notes are on the crystal's structure and ground state.", "The gap in r²SCAN is typically 20 to 30% too narrow, by our tests."], "structure": {"cell": {"a": 5.031, "b": 8.793, "c": 5.038, "beta": 108.67}, "sites": [["Li", "2a", 0, 0, 0], ["Li", "2a", 0, 0.3021, 0], ["Li", "2a", 0, 0.6261, 0], ["Li", "2b", 0, 0.4732, 0.5], ["Sn", "2b", 0, 0.8078, 0.5], ["Si", "2b", 0, 0.1409, 0.5], ["O", "4c", 0.2112, 0.9906, 0.7231], ["O", "4c", 0.2241, 0.1447, 0.2823], ["O", "4c", 0.2251, 0.2829, 0.7226]], "relaxed_in": "r²SCAN", "starting_structure": "a calculated one from the Open Quantum Materials Database"}, "values": {"mean_charges_e": {"Li": 0.9, "Sn": 2.52, "Si": 3.29, "O": -1.57}, "mean_basin_volumes_Å3": {"Li": 2.9, "Sn": 9.6, "Si": 2.6, "O": 13.6}}, "ground_state": {"method": "r²SCAN", "program": "our DFT code", "energy_above_hull_meV_per_atom": 69, "magnetic_order": "none"}, "run_times": {"this_property": ["Our DFT code, r²SCAN single point with Bader charges (12 atoms, 360 k-points): 30 s on 4 vCPUs (Intel Xeon)."]}}